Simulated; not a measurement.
{"property": "formation energy and charge levels of a defect in a 2D semiconductor or insulator", "host": "monolayer SnSe₂ (1T)", "formula": "SnSe2", "defect": "Ti on a site of Sn", "symbol": "Ti_Sn", "series": ["Atoms on a site of Sn, in monolayer SnSe₂, with what is put in changing", "Monolayers with Ti on the site of a cation, with the host changing"], "method": "Plane-wave PAW DFT in our DFT code, on a free-standing monolayer that repeats only in its plane, with no symmetry and no vibrations. r²SCAN+rVV10 made 74 rough relaxations in a cell of 36 sites at one k-point, from different sites, remade bonds, random moves and net spins, and from the lowest neutral shapes among 120 relaxations in a learned potential. The search had no starts from the learned potential PET-MAD. In 3,051 other cases its starts gave a neutral form over 0.1 eV (4% of a typical gap) below the other first starts' in 1.0%, and such a form of another defect in 2.4%. That test covered only neutral states. r²SCAN+rVV10 relaxed the lowest few at each charge in the main cell of 108 sites at Γ, and HSE06, which has no dispersion here, relaxed the lowest few of those, and each charge's shape at the next. r²SCAN+rVV10 also tried HSE06's lowest. rev-vdW-DF2 relaxed only r²SCAN+rVV10's lowest, or failing that HSE06's. Each of these three functionals has its own lattice, which is held. Forces were brought under 0.025 eV/Å. The charges from −2 to +2 were tried. The screened hybrid is a single point on HSE06's structure. It is r²SCAN with a share of exact exchange that follows the sheet's calculated screening, from 10% at short range to 100% at long range. Spin–orbit coupling is only in the values that name it, which are single points with any moment along the normal. Each listed charge's lowest state in the main cell was tested by our DFT code's search for lower electronic states. A charged cell is corrected to a lone defect by our own form of the dielectric-slab correction (after Komsa and others, Phys. Rev. X 4, 031044), with r²SCAN+rVV10's static polarisabilities and the far atoms' potentials.", "lab_check_and_known_error": "This kind missed its lab check for levels, sites and ionisation energies, and passed it for the type of doping. The levels were measured by tunnelling in Mo and W dichalcogenides on substrates, while these sheets are free, and are themselves uncertain by 0.1 to 0.35 eV. With spin–orbit shifts added, HSE06's one-electron levels missed 21 measured depths by 0.30 eV on average (14% of the gap, against a mark of 10%), mostly by being shallower, and ordered 87% of clearly different pairs rightly. Its charge transition levels missed 12 by 0.29 eV (15%), the screened hybrid's by 0.27 (14%), and both ordered only 55% rightly. HSE06 had the measured type of doping in 24 of 26 cases, and the site, shape or spin in 10 of 14, some of them measured on thicker crystals, and two hosts' ionisation energies missed by 3% on average. Before doubtful measurements were set aside those were 25 of 29, 10 of 15 and, for three hosts, 6%. No formation energy was checked against a measurement. In r²SCAN+rVV10, and mostly in Mo and W dichalcogenides, a cell about twice as large moved formation energies and levels by 0.02 eV on average (under 1% of the mean energy or gap), though a shallow carrier's can move by 0.2. In that functional VASP repeated 49 formation energies to 0.02 eV on average (0.7% of their mean size), and 99 levels to under 0.01 eV (0.3% of the gap). In 59 cases from across this kind, a search with three times the starts found an HSE06 state that was over 0.1 eV lower (4% of a typical gap) at 10 of 195 charges, by up to 0.85 eV, though at none in a Mo or W dichalcogenide.", "definitions": "A defect counts as named while its guests stay near their sites and no other atom leaves its own by most of a bond. Other defects of the same atoms, such as swaps, weren't searched in full. Charge transition levels are thermodynamic, between the lowest shapes and spins found at each charge, and include the weakly screened energy of charging a sheet in vacuum. Of the band gaps, only the screened hybrid's and G₀W₀'s have that energy too, so a level just beyond another method's edge (a negative depth) can be inside a free sheet's gap. The screened hybrid's depths can be a few tenths of an eV too large, as its gap is mostly wider than G₀W₀'s and lacks spin–orbit coupling. A substrate or a dielectric would narrow the gap, and make donors and acceptors shallower. A carrier spreads over the cell if its mean weight on the outer half of the atoms is over 60% of that on all. A charge that is only such a carrier isn't counted, and a method that doesn't hold a charge has no value for its levels. A defect that is positive at mid-gap acts as a donor, and one that is negative as an acceptor, while a neutral one may still be a deep trap. There two charges are given where a level lies within 0.1 eV, and a neutral defect's spread carrier counts as given up. The screening length is 2π times the in-plane polarisability. One-electron levels are Kohn–Sham eigenvalues above that method's valence band, aligned by the far atoms with no charge correction. They're among the ten bands on either side of the last filled one, less those that spread over the cell. Without spin or spin–orbit coupling each holds two electrons. HSE06's solid reservoirs have r²SCAN+rVV10's cells, which are scaled to its own minimum unless they hold layers, chains or molecules. In a limit that is rich in one of the host's elements, the monolayer sets the other's, and no further compound is considered. A method in which the monolayer is unstable against its elements has no such limits. Heights count from the bent sheet, and nearest atoms are in Å from the defect's middle, with z along the normal. Moments are Hirshfeld's. A small v is a vacancy.", "notes": ["In HSE06 the level to the charge -2 lies well inside the conduction band, and isn't listed.", "In HSE06 the charge +1 is stable over less than 0.15 eV, which is within the method's error."], "host_values": {"lattice_constants_Å": {"HSE06": [3.823], "r²SCAN+rVV10": [3.815], "rev-vdW-DF2": [3.848]}, "bonds_in_HSE06_Å": {"Sn–Se": [2.7]}, "band_gap_eV": {"HSE06": 1.52, "screened hybrid": 2.36, "r²SCAN+rVV10": 1.1, "rev-vdW-DF2": 0.71, "r²SCAN+rVV10 with spin–orbit coupling": 1.08, "G₀W₀ from r²SCAN, on HSE06's structure": 2.19}, "valence_band_from_the_vacuum_eV": {"HSE06": -6.58, "screened hybrid": -7.05, "r²SCAN+rVV10": -6.34, "rev-vdW-DF2": -6.17, "r²SCAN+rVV10 with spin–orbit coupling": -6.29}, "static_screening_length_in_r²SCAN+rVV10_Å": 57.8, "carriers_trapped_by_the_perfect_sheet": {"about": "In the same cells and methods, the sheet with no defect was searched for a pair of holes or of electrons that traps itself, from joined atoms and broken bonds, and in HSE06 for a single carrier, from a few distortions. A positive depth means that they are lower trapped than in the band, and a negative one that the state is metastable. No barrier to trapping was calculated, and none of this was checked against a measurement.", "states": [{"carriers": "two holes", "structure_in_HSE06": "Of the host's atoms, these have drawn together: Se–Se from 3.82 to 2.39 Å. Of the host's atoms, these have drawn apart: Se–Sn from 2.70 to 3.85 Å (×2). The sheet bends by 0.2 Å across the cell.", "transition": "(+2/0)", "above_the_valence_band_eV": {"HSE06": -0.08, "screened hybrid": 0.24, "r²SCAN+rVV10": -0.44}}]}, "formation_energy_eV_per_formula_unit": {"HSE06": -1.22, "r²SCAN+rVV10": -1.11, "rev-vdW-DF2": -0.81}}, "formation_energy_when_neutral_eV": {"from hcp Ti and α-Sn": {"HSE06": -2.12, "r²SCAN+rVV10": -1.99, "rev-vdW-DF2": -1.83}, "on the two limits": "They are lower bounds, since a guest's own compounds with the host's elements may form first, which can raise them by several eV.", "Sn-rich, with Ti from hcp Ti": {"HSE06": -2.12, "r²SCAN+rVV10": -1.99, "rev-vdW-DF2": -1.83}, "Se-rich, with Ti from hcp Ti": {"HSE06": -3.34, "r²SCAN+rVV10": -3.1, "rev-vdW-DF2": -2.64}}, "charge_with_the_Fermi_level_at_mid_gap": {"HSE06": "0", "screened hybrid": "0", "r²SCAN+rVV10": "0", "rev-vdW-DF2": "0"}, "charges_stable_within_the_gap": {"HSE06": [2, 1, 0, -1], "screened hybrid": [2, 0, -1]}, "charge_transition_levels": [{"transition": "(+2/+1)", "caution": "Some of these results are doubtful; see the notes after them.", "from_the_vacuum_eV": {"HSE06": -6.43, "screened hybrid": -6.43, "r²SCAN+rVV10": -6.35, "rev-vdW-DF2": -6.44, "r²SCAN+rVV10 with spin–orbit coupling": -6.34}, "above_the_valence_band_eV": {"HSE06": 0.15, "screened hybrid": 0.62, "r²SCAN+rVV10": -0.01, "rev-vdW-DF2": -0.27, "r²SCAN+rVV10 with spin–orbit coupling": -0.04}, "below_the_conduction_band_eV": {"HSE06": 1.37, "screened hybrid": 1.74, "r²SCAN+rVV10": 1.11, "rev-vdW-DF2": 0.98, "r²SCAN+rVV10 with spin–orbit coupling": 1.12}, "notes_on_the_results": {"caution": ["At the charge +1 the carrier is lower when spread over the cell in r²SCAN+rVV10, where a higher state that holds it is counted. In the screened hybrid the charge +1 is never the lowest (negative U)."]}}, {"transition": "(+1/0)", "caution": "Some of these results are doubtful; see the notes after them.", "from_the_vacuum_eV": {"HSE06": -6.42, "screened hybrid": -6.68, "r²SCAN+rVV10": -6.72, "rev-vdW-DF2": -6.37, "r²SCAN+rVV10 with spin–orbit coupling": -6.71}, "above_the_valence_band_eV": {"HSE06": 0.16, "screened hybrid": 0.37, "r²SCAN+rVV10": -0.38, "rev-vdW-DF2": -0.19, "r²SCAN+rVV10 with spin–orbit coupling": -0.42}, "below_the_conduction_band_eV": {"HSE06": 1.36, "screened hybrid": 1.99, "r²SCAN+rVV10": 1.49, "rev-vdW-DF2": 0.91, "r²SCAN+rVV10 with spin–orbit coupling": 1.5}, "notes_on_the_results": {"caution": ["In the screened hybrid the perfect sheet's own level for trapped holes is deeper than this one or within 0.2 eV of it, so in this step the defect holds them little better, if at all. At the charge +1 the carrier is lower when spread over the cell in r²SCAN+rVV10, where a higher state that holds it is counted. In the screened hybrid the charge +1 is never the lowest (negative U)."]}}, {"transition": "(0/-1)", "from_the_vacuum_eV": {"HSE06": -5.29, "screened hybrid": -5.29, "r²SCAN+rVV10": -5.22, "r²SCAN+rVV10 with spin–orbit coupling": -5.21}, "above_the_valence_band_eV": {"HSE06": 1.28, "screened hybrid": 1.75, "r²SCAN+rVV10": 1.12, "r²SCAN+rVV10 with spin–orbit coupling": 1.09}, "below_the_conduction_band_eV": {"HSE06": 0.24, "screened hybrid": 0.61, "r²SCAN+rVV10": -0.01, "r²SCAN+rVV10 with spin–orbit coupling": -0.01}}, {"transition": "(+2/0)", "from_the_vacuum_eV": {"HSE06": -6.42, "screened hybrid": -6.55, "r²SCAN+rVV10": -6.53, "rev-vdW-DF2": -6.4, "r²SCAN+rVV10 with spin–orbit coupling": -6.52}, "above_the_valence_band_eV": {"HSE06": 0.16, "screened hybrid": 0.49, "r²SCAN+rVV10": -0.2, "rev-vdW-DF2": -0.23, "r²SCAN+rVV10 with spin–orbit coupling": -0.23}, "below_the_conduction_band_eV": {"HSE06": 1.37, "screened hybrid": 1.87, "r²SCAN+rVV10": 1.3, "rev-vdW-DF2": 0.94, "r²SCAN+rVV10 with spin–orbit coupling": 1.31}}], "agreement_of_the_methods": "HSE06, r²SCAN+rVV10 and rev-vdW-DF2 agree on the sign of the formation energy from the elements, and span 0.29 eV, or 14% of the largest. HSE06, screened hybrid, r²SCAN+rVV10 and rev-vdW-DF2 agree on its charge at mid-gap. From the vacuum, the 4 functionals' (+2/+1) levels span 0.09 eV, or 6% of HSE06's gap. From the vacuum, the 4 functionals' (+1/0) levels span 0.35 eV, or 23% of HSE06's gap. From the vacuum, the 3 functionals' (0/-1) levels span 0.07 eV, or 5% of HSE06's gap. From the vacuum, the 4 functionals' (+2/0) levels span 0.15 eV, or 10% of HSE06's gap.", "states": [{"charge": 2, "method": "HSE06", "net_spin_μB": 0, "structure": "One Ti lies 0.18 Å along the normal and 0.06 Å sideways from a site of Sn, with 6 Se at 2.47 (×2), 2.60 (×2), 2.62 and 2.65 Å. Of the host's atoms, these have drawn together: Se–Se from 3.82 to 2.33 Å. Of the host's atoms, these have drawn apart: Se–Sn from 2.70 to 3.76 Å (×2).", "Bader_charges_e": ["Ti +1.78"], "one_electron_levels_in_the_gap_eV": {"HSE06": ["1.30: empty, 57% on Se, 28% on Sn, 15% on Ti"], "r²SCAN+rVV10 with spin–orbit coupling": ["0.82 (×2): empty", "0.90 (×2): empty"]}, "charge_correction_eV": 2.17, "nearest_atoms": ["Ti 0.00 0.00 -0.21", "Se 0.50 1.63 1.75", "Se 1.67 -0.39 1.75", "Se 0.14 -2.07 -1.55", "Se -1.72 1.16 -1.54", "Se -1.79 -1.04 1.44", "Se 1.95 1.13 -1.55", "Sn -1.91 -3.28 0.01", "Sn -3.79 -0.01 0.02", "Sn 3.92 0.16 0.00", "Sn 2.10 3.32 0.01", "Sn 1.99 -3.53 -0.29", "Sn -2.07 3.49 -0.28"]}, {"charge": 1, "method": "HSE06", "net_spin_μB": 1, "structure": "One Ti lies 0.06 Å along the normal and 0.06 Å sideways from a site of Sn, with 6 Se at 2.58 (×2), 2.62 (×3) and 2.68 Å. Of the host's atoms, these have drawn together: Se–Se from 3.82 to 2.34 Å. Of the host's atoms, these have drawn apart: Se–Sn from 2.70 to 3.81 Å (×2).", "largest_moments_μB": ["Ti 0.83"], "Bader_charges_e": ["Ti +1.66"], "one_electron_levels_in_the_gap_eV": {"HSE06": ["0.32: up, filled, 54% on Ti, 36% on Se, 11% on Sn"], "r²SCAN+rVV10 with spin–orbit coupling": ["0.68: filled"]}, "charge_correction_eV": 0.54, "nearest_atoms": ["Ti 0.00 0.00 -0.10", "Se 0.56 1.68 1.83", "Se 1.73 -0.35 1.83", "Se 0.09 -2.11 -1.58", "Se -1.79 1.14 -1.57", "Se -1.85 -1.07 1.43", "Se 1.97 1.14 -1.51", "Sn -1.89 -3.26 -0.07", "Sn -3.77 0.00 -0.07", "Sn 2.10 3.29 0.04", "Sn 3.90 0.17 0.04", "Sn 1.93 -3.51 -0.30", "Sn -2.07 3.43 -0.30"], "next_states_found": [{"higher_by_eV": {"HSE06": 0.32}, "net_spin_μB": 1, "structure": "One Ti lies 0.21 Å along the normal from a site of Sn, with 6 Se at 2.53 (×3), 2.63 and 2.69 (×2) Å."}]}, {"charge": 0, "method": "HSE06", "net_spin_μB": 0, "structure": "One Ti lies 0.17 Å along the normal from a site of Sn, with 6 Se at 2.55 (×3) and 2.67 (×3) Å.", "Bader_charges_e": ["Ti +1.84"], "one_electron_levels_in_the_gap_eV": {"HSE06": ["1.36 (×2): empty, 57% on Se, 28% on Sn, 15% on Ti"], "r²SCAN+rVV10 with spin–orbit coupling": ["0.90 (×4): empty"]}, "nearest_atoms": ["Ti 0.00 0.00 0.20", "Se 1.85 -1.06 1.58", "Se -1.85 -1.06 1.58", "Se 0.00 2.14 1.58", "Se 0.00 -2.07 -1.48", "Se -1.80 1.04 -1.48", "Se 1.80 1.04 -1.48", "Sn -1.91 3.28 0.00", "Sn 1.90 3.28 0.00", "Sn -1.89 -3.28 0.00", "Sn 1.88 -3.29 0.00", "Sn 3.79 0.02 0.00", "Sn -3.79 0.02 0.00"], "next_states_found": [{"higher_by_eV": {"HSE06": 1.11}, "net_spin_μB": 0, "structure": "One Ti lies 0.10 Å along the normal and 0.07 Å sideways from a site of Sn, with 6 Se at 2.51 (×2), 2.58 (×3) and 2.60 Å. Of the host's atoms, these have drawn together: Se–Se from 3.82 to 2.35 Å. Of the host's atoms, these have drawn apart: Se–Sn from 2.70 to 3.75 Å (×2)."}]}, {"charge": -1, "method": "HSE06", "net_spin_μB": 1, "structure": "One Ti lies on a site of Sn, with 6 Se at 2.65 Å.", "largest_moments_μB": ["Ti 0.82"], "Bader_charges_e": ["Ti +1.70"], "one_electron_levels_in_the_gap_eV": {"HSE06": ["0.43: up, filled, 54% on Ti, 35% on Se, 10% on Sn"], "r²SCAN+rVV10 with spin–orbit coupling": ["0.05 (×2): filled", "0.77: filled"]}, "charge_correction_eV": 0.56, "nearest_atoms": ["Ti 0.00 0.00 0.02", "Se -1.88 1.08 -1.50", "Se 1.86 1.06 -1.54", "Se 0.01 -2.14 -1.54", "Se 1.88 -1.08 1.53", "Se -1.87 -1.07 1.57", "Se -0.01 2.15 1.57", "Sn -1.88 -3.24 0.01", "Sn 1.87 3.25 0.01", "Sn 1.90 -3.26 -0.01", "Sn -1.90 3.26 0.04", "Sn 3.77 -0.01 0.00", "Sn -3.78 0.01 0.04"]}], "run_times": ["r²SCAN+rVV10 single point in our DFT code (36 atoms): 18 s on 4 vCPUs (AMD EPYC).", "r²SCAN+rVV10 rough relaxations of the search, up to eight in turn, in our DFT code, 17 runs (36 atoms): 78 to 1,605 s each on 4 vCPUs (AMD EPYC 9755).", "relaxations with a learned potential, and not DFT (36 atoms): 3 s on one shared H100.", "r²SCAN+rVV10 single point in our DFT code, 7 runs (108 atoms): 45 to 413 s each on 16 vCPUs (AMD EPYC, AMD EPYC 9755).", "r²SCAN+rVV10 relaxation in our DFT code, 10 runs (108 atoms): 185 to 624 s each on 16 vCPUs (AMD EPYC 9755).", "HSE06 single point in our DFT code (108 atoms): 14 s on one H200.", "HSE06 relaxation in our DFT code, 10 runs (108 atoms): 15 to 49 s each on one H100.", "HSE06 search for a lower electronic state in our DFT code, 5 runs (108 atoms): 42 to 192 s each on one H100.", "r²SCAN+rVV10 search for a lower electronic state in our DFT code, 5 runs (108 atoms): 407 to 746 s each on 16 vCPUs (AMD EPYC 9755).", "screened hybrid single point in our DFT code (108 atoms): 36 s on one H200.", "screened hybrid single point with a search for a lower electronic state in our DFT code, 5 runs (108 atoms): 48 to 238 s each on one H100.", "rev-vdW-DF2 single point in our DFT code (108 atoms): 47 s on 16 vCPUs (AMD EPYC).", "rev-vdW-DF2 relaxation with a search for a lower electronic state in our DFT code, 5 runs (108 atoms): 198 to 661 s each on 16 vCPUs (AMD EPYC 9755, Intel Xeon Platinum 8488C).", "r²SCAN+rVV10 spin–orbit single point in our DFT code (108 atoms): 14 s on one H200.", "r²SCAN+rVV10 spin–orbit single point with a search for a lower electronic state in our DFT code, 5 runs (108 atoms): 20 to 66 s each on one H100."]}